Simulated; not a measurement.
{"formula": "EuPdIn2", "space_group": "Cmcm", "property": "surface energy and work function", "of": {"face": "(0 1 0)", "termination": "Eu, with 2 In at 0.86 Å beneath it as cut"}, "method": {"name": "r²SCAN on a slab", "program": "dft", "known_error": "In our r²SCAN tests on four faces of Fe and Ni, work functions were 0.25 to 1.0 eV too low, and Fe's mean surface energy matched measurement; other magnets' are untested."}, "notes": ["The slab was started in the crystal's magnetic order, and no other was tried at the face.", "The surface stress is rough: in our test on one face of a metal, it went from 0.8 to 1.9 N/m with the mesh and the thickness.", "The moments are sizes, for each element's outermost atoms, however deep those lie. Each is within a sphere whose radius is about 0.4 of its atom's shortest bond, so a change in that bond at the face changes the value by that alone.", "The cut breaks 22.4 Eu–In (3.55 Å), 5.6 Eu–Pd (2.98 Å) and 5.6 In–In (3.21 Å) bonds per nm², for the two new faces together.", "The slab is bare and stoichiometric. A learned potential (PET-OMat) chose its cut and starting positions, from which r²SCAN relaxed it. A reconstruction may have been missed, and no other thickness was tried.", "The remaining notes are on the crystal's structure and ground state.", "r²SCAN puts Eu's filled 4f levels too high, which narrows the gap of a compound of divalent Eu or closes it, and its volume can be 5% too small.", "r²SCAN can choose the wrong magnetic order in a metal."], "caution": "The crystal's structure or ground state is in some doubt; see the notes after the results.", "values": {"surface_energy_J_per_m2": 0.74, "work_function_eV": 2.89, "tensile_surface_stress_averaged_over_directions_N_per_m": 0.9, "outer_atoms_move_out_from_slab_middle_A": {"Eu": -0.07}, "moment_within_spheres_of_topmost_atoms_μB": {"Eu": 6.9}, "their_moment_within_spheres_in_the_crystal_μB": {"Eu": 6.8}}, "structure": {"cell": {"a": 4.555, "b": 10.58, "c": 7.827}, "sites": [["Eu", "4c", 0, 0.0653, 0.25], ["Pd", "4c", 0, 0.7836, 0.25], ["In", "8f", 0, 0.3533, 0.053]], "relaxed_in": "r²SCAN", "starting_structure": "a calculated one from the Materials Project", "slab": {"atoms": 16, "thickness_A": 10.6, "surface_cell": {"a": 4.56, "b": 7.83, "gamma": 90.0}}}, "ground_state": {"method": "r²SCAN", "program": "dft", "energy_above_hull_meV_per_atom": 0, "magnetic_order": "ferromagnetic"}, "notes_on_the_results": {"notes": ["The remaining notes are on the crystal's structure and ground state.", "Learned potentials relaxed some other structures of this formula and put them higher, and DFT didn't calculate them, so one may still be lower."]}, "run_times": {"this_property": ["The learned potential PET-OMat, first guess at the structure, which DFT may not use (8 atoms): 13 s on 4 vCPUs (AMD EPYC).", "The learned potential PET-OMat, screening and relaxations of candidate slabs, 3 runs (at most 96 atoms): from 42 s (1 face) to 3.0 min (13 faces) on 16 vCPUs (AMD EPYC), summing to 4.5 min.", "r²SCAN relaxation in a fixed cell, 3 runs (spin-polarised, cell with vacuum, 4 steps): from 39 s (16 atoms, 40 k-points) to 2.0 min (24 atoms, 32 k-points) on 16 vCPUs (AMD EPYC), summing to 3.6 min.", "r²SCAN single point, 6 runs (spin-polarised): from 27 s (8 atoms, 1,296 k-points) to 2.1 min (24 atoms, 72 k-points, cell with vacuum) on 16 vCPUs (AMD EPYC), summing to 6.2 min.", "Together these used 3.8 vCPU-hours.", "These runs were for 3 cuts of its faces together."]}}